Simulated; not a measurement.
{"formula": "Ge", "space_group": "Fd-3m", "property": "point defect", "of": {"defect": "Ga on Ge's site", "site": ["Ge", "96g", 0.0674, 0.0674, 0.3704]}, "method": {"name": "HSE06 supercell at one k-point, with the atoms held where r²SCAN left them after a search in PBEsol, and corrected for its size", "program": "VASP 6.6.1, with our DFT code for the band gap and the permittivities, and pydefect 0.10.1 for the correction", "known_error": "Only two deep acceptors' levels were checked, which were 0.06 and 0.13 eV deeper than measured."}, "notes": ["Charges from +3 to −1 were calculated, in a supercell of 68 atoms whose images lie 10.8 Å apart. There, at one mean-value k-point, away from Γ, VASP relaxed 15 defect structures with PBEsol, and then, with r²SCAN, the best at each charge that the defect held. A relaxation stops, often at its first step in the second functional, once it is predicted to gain under 4 meV more in the first or 8 meV in the second, and that gain is counted. One that runs out of steps may have up to 50 meV left. The size correction (after Kumagai and Oba) uses a static permittivity of 11.6. Of three sites it is on the one that is lowest at a charge of −1, by 0.17 and 0.24 eV in PBEsol. Its other charges were started only there, and on another site its levels may differ.", "Only the nearest neighbours are listed, so longer bonds may be left out."], "caution": "Some of these results are doubtful; see the notes after them.", "values": {"host_band_gap_eV": 1.42, "stable_charges": [0, -1], "transition_levels": [{"charges": "0/-1", "above_valence_band_eV": null, "below_conduction_band_eV": null}]}, "structure": {"origin_choice": 2, "cell": {"a": 15.249}, "sites": [["Ge", "8a", 0.125, 0.125, 0.125], ["Ge", "32e", 0.2169, 0.2169, 0.2169], ["Ge", "96g", 0.0674, 0.0674, 0.3704]], "relaxed_in": "r²SCAN", "starting_structure": "a calculated one from the Materials Project"}, "ground_state": {"method": "r²SCAN", "program": "our DFT code", "energy_above_hull_meV_per_atom": 45, "magnetic_order": "none"}, "notes_on_the_results": {"notes": ["VASP then ran HSE06 on four of the defect's structures and on the perfect cell, with the atoms held. Those are the states that were stable in r²SCAN or might become so, and the hybrid hasn't tested any other charge. The valence-band top is the perfect cell's highest level, moved by r²SCAN's step from its k-point to the true top, and the gap of 1.4 eV is HSE06's by our DFT code.", "A carrier is widely spread in the hybrid. In so small a cell its exchange with itself and the size correction then make its level too deep, so that isn't settled. In our tests such acceptors came out 0.15 to 0.35 eV deeper than measured.", "A charge of +1 isn't counted, since its last carriers are probably the band's own, which only so small a cell holds near the defect.", "As the Fermi level rises through the gap, the defect's charge seems to go from +1 to 0, then −1. (+1/0) isn't settled, and came out 0.02 eV above the valence-band top and 1.40 eV below the conduction-band bottom. (0/−1) isn't settled, and came out 0.41 eV above the valence-band top and 1.01 eV below the conduction-band bottom.", "Counting from the valence-band top, the study from r²SCAN's energies, in the same gap, has (0/−1) at 0.26 eV.", "At a charge of −1, it has 4 Ge at 2.42 to 2.46 Å, where Ge had 4 Ge at 2.45 to 2.48 Å. At a charge of 0, with one unpaired electron and 43% of the atoms' spin on one Ge and one Ga, it has 4 Ge at 2.43 to 2.55 Å, where Ge had 4 Ge at 2.45 to 2.48 Å. At a charge of +1, it has 4 Ge at 2.44 to 2.61 Å, where Ge had 4 Ge at 2.45 to 2.48 Å.", "At a charge of +1 a carrier has a wide orbital, which in so small a cell gains up to 0.07 eV too much by exchange with itself, so it may be bound that much less.", "The remaining notes are on the crystal's structure and ground state.", "Another structure of this formula, a measured one (COD 9011999) in space group Fd-3m too but with its atoms arranged differently, lies 44 meV per atom below the crystal.", "At its size, the gap in r²SCAN is typically 20 to 40% too narrow, by our tests, and can be under half the real one."]}, "run_times": {"this_property": ["Our DFT code, r²SCAN single point (34 atoms, 16 k-points): 17 s on 4 vCPUs (AMD EPYC).", "Our DFT code, HSE06 single point with band energies (34 atoms, 16 k-points, bands at 1 k-point): 1.9 min on 32 vCPUs (AMD EPYC).", "Our DFT code, r²SCAN single point with band energies (34 atoms, 3×3×3 k-mesh, bands at 4 k-points): 10 s on 16 vCPUs (AMD EPYC).", "Our DFT code, r²SCAN DFPT Γ-point phonons, permittivity and Born charges with their ground state (34 atoms, 3×3×3 k-mesh, 4×4×4 k-mesh for the density and further k-points of its own for the field's response): 4.8 min on 16 vCPUs (AMD EPYC).", "pydefect, finite-size charge corrections, 20 runs: 2 to 4 s each on 4 vCPUs (AMD EPYC), summing to 61 s.", "Its runs, timed or not, include those on the perfect crystal, and the semilocal search for the defect's structures."]}}